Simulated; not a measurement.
{"formula": "Sc2Fe9Al8", "space_group": "R-3m", "property": "orbital make-up of the electronic states", "method": {"name": "r²SCAN, with Löwdin's projections of the states", "program": "our DFT code", "known_error": "In our tests on 61 crystals, our DFT code and VASP agreed within 0.05 eV on a centre and 1 point on a share nine times in ten, but another choice of orbitals often changes a share by 10 to 60% of itself, and typically moves a centre by 0.1 eV, or by 0.3 for an early metal's d and 0.7 for a metal's p."}, "notes": ["Our DFT code projects the states on free atoms' orbitals, made orthogonal by Löwdin's method, and our own script averages over energy, so counts and shares are approximate.", "A shell's centre is the mean energy of the middle 80% of its filled states, over all its element's atoms, and its marks are the means around their 10% and 90% points. Its count includes its share of the bonds, so a formally empty shell has one too.", "Energies are from the Fermi level, and states are counted down to −12 eV, or −17 for Sc 3d and Al 3p. A shell may have gaps between its marks, so its centre is a mean and needn't be a level. Weight in a distant band can pull a mark far out, and the centre too.", "Densities of states are of both spins, and are converged to about 5%, except beside narrow peaks and in dips. Those at the Fermi level are averaged over about 0.1 eV, so beside a steep edge they take in its tail.", "The rest of the states lies in shells that aren't named, such as most elements' outer s, or in no orbital, as between the atoms. Most metals' empty p shells aren't projected on, so their neighbours' counts and shares take in part of that weight.", "The d shell of Sc is wide enough to take in part of the neighbours' states, so its weight in the filled states and at the Fermi level can be too high.", "The remaining notes are on the crystal's structure and ground state.", "r²SCAN puts the magnetic metals Cr, Fe and Co too low in energy beside many of their compounds, so one that has been made can seem unstable, most of all where that element is among its competing phases.", "r²SCAN can give a metal moments that are too large, or that the real one lacks, and can choose the wrong order."], "values": {"filled_shells": {"Sc 3d": {"electrons_per_atom": 1.9, "centre_eV": -1.83, "lower_mark_eV": -4.9, "upper_mark_eV": -0.4}, "Fe 3d": {"electrons_per_atom": 6.8, "centre_eV": -2.33, "lower_mark_eV": -4.2, "upper_mark_eV": -0.8}, "Al 3p": {"electrons_per_atom": 2.4, "centre_eV": -3.36, "lower_mark_eV": -7.1, "upper_mark_eV": -0.8}}, "states_at_the_fermi_level_per_eV_per_atom": 0.46, "mean_states_per_eV_per_atom_in_ranges_from_the_fermi_level": {"−1.5 to 0 eV": 0.84, "−0.3 to 0 eV": 0.42, "0 to 0.3 eV": 0.4, "0 to 1.5 eV": 0.54}, "shares_at_the_fermi_level_percent": {"Fe 3d": 66, "Al 3p": 17, "Sc 3d": 7, "the rest": 9}, "states_at_the_fermi_level_per_eV_per_atom_of_its_element": {"Sc 3d": 0.31, "Fe 3d": 0.64, "Al 3p": 0.19}}, "structure": {"cell": {"a": 8.591, "c": 12.498}, "sites": [["Sc", "6c", 0, 0, 0.3656], ["Fe", "9d", 0.5, 0, 0.5], ["Fe", "18h", 0.1648, 0.8352, 0.4967], ["Al", "6c", 0, 0, 0.1247], ["Al", "18f", 0.3205, 0, 0]], "relaxed_in": "r²SCAN", "starting_structure": "a guess, made by putting other elements into another crystal's structure, and relaxing or resizing it with learned potentials"}, "ground_state": {"method": "r²SCAN", "program": "our DFT code", "energy_above_hull_meV_per_atom": 2, "magnetic_order": "ferromagnetic"}, "notes_on_the_results": {"notes": ["Within 1.5 eV of the Fermi level the density of states, per eV and atom and averaged over about 0.1 eV, is highest (1.37) at the lower end of that range. Within 1.5 eV of the Fermi level it is lowest (0.35) at +0.30 eV."]}, "run_times": {"this_property": ["Our DFT code, r²SCAN single point with density of states (19 atoms, 6×6×6 k-mesh, 11×11×11 k-mesh for the density of states, spin-polarised): 75 s on 16 vCPUs (AMD EPYC)."]}}